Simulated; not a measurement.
{"formula": "Fe3Ni4", "space_group": "Immm", "property": "plasma frequency and Fermi velocity", "method": {"name": "r²SCAN", "program": "The DFT code and BoltzTraP2 26.3.1", "known_error": "In our tests on 28 metals, its plasma frequencies missed the measured ones by 13% in the median and were mostly too high, most of all in the magnets Fe and FeSn, at 1.7 and 2.6 times the measured."}, "notes": ["BoltzTraP2 interpolated the bands from 433 irreducible k-points. The sums over the Fermi surface are at 300 K, without spin–orbit coupling. The plasma frequency is Drude's, unscreened. All electrons are taken to have one mean free path λ, which isn't calculated. Correlations that make electrons heavier are left out.", "These are the figures of the magnetic order that is given, and can change much with that order.", "The remaining notes are on the crystal's structure and ground state.", "r²SCAN puts the magnetic metals Cr, Fe and Co too low in energy beside many of their compounds, so one that has been made can seem unstable, most of all where that element is among its competing phases.", "r²SCAN can give a metal moments that are too large, or that the real one lacks, and can choose the wrong order."], "values": {"plasma_frequency_eV": 6.57, "rms_fermi_velocity_1e5_m_per_s": 5.01, "resistivity_times_mean_free_path_1e-16_ohm_m2": 7.6, "lowest_plasma_frequency_eV": 5.97, "highest_plasma_frequency_eV": 7.39, "resistivity_times_mean_free_path_along_best_axis_1e-16_ohm_m2": 5.18, "resistivity_times_mean_free_path_along_worst_axis_1e-16_ohm_m2": 12.2, "spin_polarisation_of_current_percent": 60}, "structure": {"cell": {"a": 2.509, "b": 3.49, "c": 17.741}, "sites": [["Fe", "2a", 0, 0, 0], ["Fe", "4i", 0, 0, 0.1452], ["Ni", "4i", 0, 0, 0.2857], ["Ni", "4i", 0, 0, 0.4286]], "relaxed_in": "r²SCAN", "starting_structure": "a calculated one from the Alexandria database"}, "ground_state": {"method": "r²SCAN", "program": "dft", "energy_above_hull_meV_per_atom": 21, "magnetic_order": "ferromagnetic"}, "notes_on_the_results": {"notes": ["The plasma frequency is 7.39 eV along a, 6.24 along b and 5.97 along c, with a root mean square of 6.57.", "The resistivity times λ is 5.18 × 10⁻¹⁶ Ω m² along a, 8.33 along b and 12.2 along c, with a harmonic mean of 7.60.", "The mean plasma frequency is 5.88 eV for the majority spin and 2.93 eV for the minority spin, which add in squares. In these sums the two spins have 0.14 and 0.59 states per eV and atom, with root-mean-square velocities of 10.4 and 2.48 × 10⁵ m/s. With one relaxation time, the current's spin polarisation is 60%, in favour of the majority spin."]}, "run_times": {"this_property": ["r²SCAN single point with band energies, 3 runs (7 atoms, 1,280 k-points, spin-polarised): from 19 s (bands at 229 k-points) to 25 s (bands at 433 k-points) on 16 vCPUs (AMD EPYC), summing to 65 s.", "BoltzTraP2, band interpolation and Boltzmann transport, 2 runs (7 atoms, 17 bands): 27 s (229 irreducible k-points) and 31 s (433 irreducible k-points) on 4 vCPUs (AMD EPYC).", "Together these used 21 vCPU-minutes."]}}